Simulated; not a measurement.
{"material": "amorphous SiO₂/largely crystalline HfO₂ with an oxide layer of 75% U and 25% Te", "family": "dipole layers between amorphous silica and largely crystalline hafnia", "design": {"dopant": "Te", "codopant": "U", "share": 75}, "added_cations_1e14_per_cm2": {"Te": 1.81, "U": 5.44}, "method": "Learned potentials made this structure. NEP89 quenched the two films, and PET-MAD relaxed them, and then, with every mass set to 25 u, melted the middle of the stack at 5000 K, held it at 3200 K for 4.5 ps, cooled it to 1400 K in 9 ps and then to 100 K, and relaxed it. r²SCAN at 500 eV (PAW, Γ point, dipole correction) then relaxed it for up to 12 steps, towards 0.12 eV/Å. Atoms tagged 0 stayed where the potentials put them, and those tagged 2 moved as one body. The undoped stacks' and crystalline oxides' values were calculated beforehand in the DFT code, with the same PAW files. A threshold shift is the vacuum step of a blank, which is the same stack with a layer of HfO₂, less this stack's.", "check_against_measurements": "This method missed its check: for six elements, differences between mean shifts were 0.32 V off, where 0.25 was allowed and predicting no change gives 0.44. That supports a large change's direction, and not its size. The other quantities are unchecked. No measured shift was compared for Te. No measured shift was compared for U.", "limits": "There is no silicon channel, gate metal or fixed charge, and the layer was put at the interface by hand. The potentials have no explicit long-range electrostatics. PET-MAD's energies favour large dipoles more than r²SCAN's do, so it probably exaggerates differences between layers. The slab's free faces can set its gap. The melt's height is fixed by an assumed volume for each oxide, which the added thickness mostly repeats.", "note": "This is one small glass. Its step scatters from glass to glass by 0.6 to 1.2 V, depending on the layer, so only the mean of many is a prediction. A state's shares are as the DFT code divides it among the atoms, and another division would give other shares.", "zero_of_the_shifts": "The blank only adds HfO₂ to HfO₂, which should shift nothing, yet its vacuum step lies 0.26 ± 0.05 V from that of the stack with no layer, for an unknown cause. So the zero of these shifts is unsure by about that much, and those from the blank were mostly more negative than the measured ones.", "threshold_shift_of_all_cells_V": {"mean": -0.305, "standard_error": 0.071, "cells": 121, "mean_from_the_stack_with_no_layer": -0.029}, "r2SCAN": {"vacuum_step_hafnia_less_silica_eV": -0.137, "slab_gap_eV": 1.195, "highest_filled_state_shares": {"Si": 0.0, "O": 0.96, "Hf": 0.04, "U": 0.0, "Te": 0.0}, "lowest_empty_state_shares": {"Si": 0.0, "O": 0.1, "Hf": 0.0, "U": 0.9, "Te": 0.0}, "threshold_shift_V": -1.391, "largest_force_left_eV_per_angstrom": 0.94, "dopants": {"Te": {"effective_coordination_number": 2.98, "oxygen_bond_angstrom": 1.876, "share_of_its_oxygens_on_Si": 0.17, "share_of_its_oxygens_on_Hf": 0.33}, "U": {"effective_coordination_number": 3.85, "oxygen_bond_angstrom": 1.972, "share_of_its_oxygens_on_Si": 0.09, "share_of_its_oxygens_on_Hf": 0.41}}, "Si_O_Si_bridges": 44, "oxygens_on_one_Si": 8, "O_O_bonds": 0}, "structure_from_the_learned_potentials": {"cell_angstrom": [10.5, 10.5, 31.0], "elements": "Si O O O O O O O O O Si O Si O O Si Si Si O O O O Si O O O O O Si O O Si O O O Si Si O O O O O O O O Si O Si O O Si Si Si O Si Si Si Si O O Si O O Si O O O Si O O Si O O O Hf Hf Hf O O Hf Hf O O O O Hf O O O Hf O O Hf O O O Hf O O Hf Hf Hf O Hf O O O O Hf O Hf O O O Hf Hf O O O O Hf O Hf O Hf O O O O Hf O O O O O O O Hf O O O O Hf Hf U O Te O O U O O Te O O O O O O O O U O U O O U O O U O O O O", "tags": "101111111000101100001001001001001111110001001000101111111000110011000111211211111111222211121212121221211221222221112122212122121222112111211222111111111111111111111111111111", "positions_angstrom": [[7.412, 5.112, 11.127], [1.604, 3.578, 8.893], [8.986, 1.754, 9.69], [0.152, 3.25, 11.015], [7.512, 5.754, 12.63], [8.081, 9.82, 10.232], [9.076, 5.703, 21.377], [5.835, 4.927, 10.707], [5.515, 9.558, 10.83], [5.848, 6.997, 9.256], [1.526, 3.075, 7.36], [8.261, 9.441, 5.629], [9.255, 2.51, 11.069], [1.726, 1.472, 7.295], [9.637, 7.3, 12.75], [0.472, 8.03, 13.325], [8.939, 3.014, 6.275], [4.393, 4.19, 7.302], [9.164, 0.213, 7.752], [5.529, 4.785, 6.244], [4.036, 1.207, 10.595], [5.599, 0.946, 6.457], [9.341, 0.075, 6.134], [0.279, 9.621, 13.034], [7.541, 5.536, 7.813], [2.897, 3.779, 6.696], [2.226, 4.979, 15.984], [0.413, 10.182, 5.872], [8.28, 0.438, 9.072], [1.775, 7.439, 12.532], [4.138, 5.215, 8.535], [7.196, 8.347, 6.261], [1.352, 5.394, 10.891], [7.277, 8.37, 12.214], [2.928, 9.432, 10.371], [0.369, 0.306, 11.962], [1.471, 9.218, 9.704], [2.547, 7.526, 16.867], [1.435, 9.415, 8.112], [3.192, 10.084, 6.224], [8.231, 4.339, 5.572], [9.588, 1.319, 12.17], [5.116, 2.912, 7.998], [6.744, 0.899, 8.787], [8.111, 6.25, 10.122], [7.1, 5.345, 6.254], [7.702, 2.66, 7.299], [7.386, 6.855, 8.757], [1.216, 7.663, 9.973], [7.171, 6.848, 5.573], [1.5, 3.878, 10.472], [4.821, 5.901, 9.851], [3.143, 1.841, 11.79], [8.1, 3.643, 11.256], [4.296, 10.214, 10.045], [8.057, 7.253, 13.037], [6.984, 9.752, 11.461], [1.708, 10.411, 6.856], [7.702, 8.119, 7.79], [9.097, 1.572, 5.483], [5.188, 1.872, 20.842], [7.685, 2.979, 14.371], [4.488, 10.1, 8.453], [6.295, 1.896, 7.596], [0.399, 10.184, 10.441], [1.766, 1.08, 12.123], [5.653, 8.899, 6.279], [4.717, 10.113, 6.844], [10.487, 3.394, 6.786], [2.798, 3.319, 11.252], [2.065, 6.801, 11.064], [3.658, 6.588, 10.742], [4.92, 5.92, 25.517], [3.706, 5.686, 20.869], [5.443, 6.168, 19.947], [6.359, 9.423, 23.99], [2.927, 3.893, 20.126], [4.1, 10.325, 18.118], [3.977, 1.796, 13.179], [0.08, 2.47, 19.781], [5.802, 9.503, 19.874], [6.781, 9.401, 21.754], [6.884, 7.654, 19.789], [1.311, 9.917, 18.573], [2.479, 5.922, 25.465], [1.109, 2.422, 23.985], [10.171, 9.422, 25.516], [5.244, 0.673, 23.699], [6.813, 4.549, 19.599], [6.217, 3.407, 17.941], [10.43, 6.525, 17.517], [10.493, 7.672, 23.702], [8.313, 0.48, 17.634], [5.245, 7.671, 23.703], [9.647, 7.664, 19.975], [10.495, 4.173, 23.701], [0.399, 9.248, 20.309], [2.479, 2.422, 25.458], [1.412, 1.959, 16.805], [9.025, 4.171, 25.094], [6.362, 2.422, 23.995], [0.302, 5.952, 20.169], [10.171, 5.922, 25.516], [8.12, 7.65, 21.38], [4.485, 8.067, 20.435], [5.244, 4.171, 23.702], [2.52, 0.67, 23.503], [1.828, 5.053, 18.521], [1.11, 5.923, 23.99], [2.479, 9.426, 25.463], [3.772, 4.17, 25.091], [7.73, 2.425, 25.472], [7.772, 4.168, 23.51], [6.864, 1.709, 16.826], [7.772, 4.22, 21.366], [2.773, 7.527, 21.424], [7.772, 0.677, 23.51], [9.539, 9.289, 17.375], [7.771, 7.672, 23.509], [4.92, 9.421, 25.514], [3.773, 0.67, 25.088], [10.31, 0.677, 20.606], [6.359, 5.921, 23.992], [3.854, 4.578, 14.104], [3.774, 7.67, 25.092], [7.729, 9.425, 25.463], [1.621, 9.221, 21.823], [2.522, 4.174, 23.504], [5.556, 2.107, 19.273], [9.024, 7.671, 25.093], [10.173, 2.42, 25.514], [10.493, 0.671, 23.698], [5.986, 10.033, 14.969], [4.916, 7.116, 15.295], [4.92, 2.419, 25.517], [9.465, 5.246, 15.063], [9.543, 1.839, 18.19], [8.378, 0.579, 21.459], [7.73, 5.923, 25.465], [8.996, 2.647, 21.16], [1.236, 6.233, 21.91], [2.522, 7.672, 23.508], [1.109, 9.422, 23.989], [9.025, 0.671, 25.093], [7.125, 1.139, 14.58], [7.232, 6.624, 16.914], [4.655, 3.022, 14.537], [6.488, 5.951, 21.803], [7.625, 7.354, 14.588], [6.132, 8.216, 16.201], [3.987, 2.307, 16.168], [5.687, 4.503, 16.205], [0.281, 4.682, 17.294], [6.688, 9.379, 17.636], [0.531, 7.81, 14.91], [9.882, 4.401, 19.011], [4.42, 4.454, 18.597], [6.534, 2.274, 21.759], [8.039, 4.064, 17.108], [1.082, 3.942, 20.855], [8.589, 0.269, 15.514], [3.633, 5.767, 16.879], [1.638, 7.54, 19.766], [2.691, 0.903, 17.507], [1.89, 9.96, 16.073], [4.037, 2.856, 21.344], [0.788, 8.511, 16.893], [7.624, 0.192, 19.622], [4.856, 6.873, 17.927], [7.678, 5.137, 15.495], [4.776, 0.331, 20.899], [2.111, 2.17, 19.302], [7.016, 0.493, 12.497], [9.295, 9.307, 21.774]]}, "structure_after_r2SCAN": {"cell_angstrom": [10.5, 10.5, 31.0], "elements": "Si O O O O O O O O O Si O Si O O Si Si Si O O O O Si O O O O O Si O O Si O O O Si Si O O O O O O O O Si O Si O O Si Si Si O Si Si Si Si O O Si O O Si O O O Si O O Si O O O Hf Hf Hf O O Hf Hf O O O O Hf O O O Hf O O Hf O O O Hf O O Hf Hf Hf O Hf O O O O Hf O Hf O O O Hf Hf O O O O Hf O Hf O Hf O O O O Hf O O O O O O O Hf O O O O Hf Hf U O Te O O U O O Te O O O O O O O O U O U O O U O O U O O O O", "tags": "101111111000101100001001001001001111110001001000101111111000110011000111211211111111222211121212121221211221222221112122212122121222112111211222111111111111111111111111111111", "positions_angstrom": [[7.487, 5.081, 11.096], [1.604, 3.578, 8.893], [9.033, 1.702, 9.732], [0.205, 3.213, 11.057], [7.691, 5.71, 12.582], [8.099, 9.773, 10.185], [10.536, 5.118, 21.381], [5.911, 4.886, 10.674], [5.572, 9.543, 10.858], [5.848, 6.997, 9.256], [1.526, 3.075, 7.36], [8.261, 9.441, 5.629], [9.311, 2.468, 11.1], [1.726, 1.472, 7.295], [9.787, 7.363, 12.536], [0.607, 7.994, 13.251], [8.939, 3.014, 6.275], [4.393, 4.19, 7.302], [9.164, 0.213, 7.752], [5.529, 4.785, 6.244], [4.179, 1.221, 10.626], [5.599, 0.946, 6.457], [9.341, 0.075, 6.134], [0.441, 9.608, 13.067], [7.541, 5.536, 7.813], [2.897, 3.779, 6.696], [3.3, 4.165, 15.939], [0.413, 10.182, 5.872], [8.28, 0.438, 9.072], [1.913, 7.463, 12.444], [4.138, 5.215, 8.535], [7.196, 8.347, 6.261], [1.363, 5.386, 10.882], [7.345, 8.3, 12.208], [2.979, 9.474, 10.374], [0.489, 0.25, 11.95], [1.546, 9.189, 9.689], [3.134, 6.846, 16.554], [1.435, 9.415, 8.112], [3.192, 10.084, 6.224], [8.231, 4.339, 5.572], [9.7, 1.26, 12.204], [5.116, 2.912, 7.998], [6.744, 0.899, 8.787], [8.146, 6.238, 10.092], [7.1, 5.345, 6.254], [7.702, 2.66, 7.299], [7.386, 6.855, 8.757], [1.369, 7.613, 9.877], [7.171, 6.848, 5.573], [1.52, 3.873, 10.465], [4.873, 5.856, 9.842], [3.204, 1.878, 11.74], [8.145, 3.594, 11.237], [4.37, 10.217, 10.057], [8.237, 7.214, 12.955], [7.061, 9.703, 11.47], [1.708, 10.411, 6.856], [7.702, 8.119, 7.79], [9.097, 1.572, 5.483], [6.667, 1.319, 20.723], [8.466, 2.742, 14.259], [4.488, 10.1, 8.453], [6.295, 1.896, 7.596], [0.443, 10.089, 10.465], [1.848, 1.08, 12.041], [5.653, 8.899, 6.279], [4.717, 10.113, 6.844], [10.487, 3.394, 6.786], [2.865, 3.343, 11.177], [2.146, 6.76, 11.014], [3.732, 6.509, 10.768], [6.428, 5.307, 25.471], [5.076, 5.049, 20.628], [6.859, 5.662, 19.967], [7.866, 8.81, 23.944], [4.27, 3.236, 19.869], [5.016, 9.561, 17.035], [3.853, 1.961, 13.216], [1.41, 1.868, 19.633], [7.377, 8.889, 20.038], [8.313, 8.81, 21.79], [8.384, 7.049, 19.766], [2.371, 9.262, 18.246], [3.986, 5.309, 25.42], [2.616, 1.81, 23.939], [11.678, 8.809, 25.471], [6.752, 0.06, 23.653], [8.124, 4.044, 19.539], [7.498, 2.997, 17.894], [11.114, 5.929, 17.236], [12.001, 7.06, 23.656], [9.354, 0.092, 17.578], [6.753, 7.058, 23.658], [11.119, 7.045, 19.867], [12.002, 3.56, 23.655], [1.87, 8.644, 20.214], [3.986, 1.81, 25.412], [2.246, 1.397, 16.412], [10.532, 3.558, 25.048], [7.869, 1.809, 23.949], [1.79, 5.337, 20.126], [11.678, 5.309, 25.471], [9.653, 7.021, 21.35], [5.983, 7.482, 20.525], [6.752, 3.558, 23.657], [4.028, 0.057, 23.457], [2.907, 4.633, 18.43], [2.617, 5.31, 23.945], [3.986, 8.813, 25.418], [5.28, 3.557, 25.045], [9.237, 1.812, 25.427], [9.28, 3.555, 23.464], [7.957, 1.391, 16.714], [9.23, 3.634, 21.298], [4.206, 6.92, 21.39], [9.28, 0.065, 23.464], [10.38, 8.849, 17.267], [9.279, 7.059, 23.463], [6.427, 8.808, 25.468], [5.28, 0.058, 25.043], [11.808, 0.102, 20.493], [7.866, 5.308, 23.947], [5.166, 4.334, 14.249], [5.281, 7.058, 25.046], [9.237, 8.813, 25.418], [3.099, 8.624, 21.743], [4.03, 3.561, 23.458], [7.192, 1.552, 19.196], [10.531, 7.059, 25.047], [11.68, 1.808, 25.468], [12.001, 0.059, 23.653], [7.205, 9.744, 14.991], [5.524, 6.995, 15.397], [6.427, 1.807, 25.471], [10.023, 5.124, 14.547], [10.614, 1.433, 18.122], [9.913, -0.015, 21.447], [9.237, 5.31, 25.42], [10.433, 2.033, 21.15], [2.719, 5.583, 21.852], [4.029, 7.059, 23.462], [2.617, 8.809, 23.943], [10.532, 0.059, 25.047], [8.15, 0.87, 14.507], [8.011, 6.431, 16.818], [5.422, 2.56, 14.121], [7.934, 5.349, 21.753], [8.074, 7.226, 14.552], [6.685, 7.994, 16.388], [4.953, 1.754, 15.745], [6.904, 4.193, 16.193], [0.765, 4.07, 17.243], [7.6, 9.038, 17.776], [0.711, 7.601, 14.791], [10.977, 3.869, 19.114], [5.583, 3.638, 18.283], [7.937, 1.742, 21.712], [9.37, 3.879, 16.949], [2.454, 3.286, 20.688], [9.709, 0.153, 15.447], [4.436, 5.153, 16.903], [3.105, 6.976, 19.731], [3.567, 0.315, 16.921], [2.554, 9.38, 15.706], [5.413, 2.245, 21.066], [1.516, 7.933, 16.696], [9.084, -0.398, 19.648], [5.647, 6.297, 17.95], [8.413, 5.005, 15.292], [6.217, -0.216, 20.753], [3.348, 1.611, 18.864], [7.214, 0.431, 12.496], [10.827, 8.684, 21.682]]}, "run_times": ["melt and quench of 2 cells with the learned potential PET-MAD, 64 runs (174 atoms): 2,227 to 6,177 s each on 4 vCPUs (AMD EPYC, Intel Xeon).", "r²SCAN relaxation, 127 runs (174 atoms): 573 to 6,241 s each on 16 vCPUs (AMD EPYC, Intel Xeon).", "HSE06 single point, 4 runs (174 atoms): 844 to 1,177 s each on 16 vCPUs (AMD EPYC)."]}